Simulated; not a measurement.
{"material": "Al₀.₁₂₅Ga₀.₈₇₅N/AlN on AlN(0001)", "family": "junctions of wurtzite nitrides and oxides", "design": {"substrate": "AlN", "face": "0001", "first": "Al0.125Ga0.875N", "second": "AlN"}, "junction": "Al₀.₁₂₅Ga₀.₈₇₅N/AlN on AlN(0001)", "substrate": "AlN", "face": "0001", "method": "VASP. Each layer is strained to the substrate's lattice and relaxed in r²SCAN+rVV10. Its band edges are HSE06's, plus the shift that spin–orbit coupling gives the valence edge in r²SCAN. A superlattice of the two, relaxed in r²SCAN, lines them up. An alloy's conduction edge is the centre of its lowest unfolded valley.", "check_against_measurements": {"summary": "Against ten measured wurtzite junctions, all with GaN or ZnO as one side, changes in the barrier for holes were worse than predicting none. That comes from ScAlN on GaN, which missed a second-hand value (Jin et al., 2020, as quoted by Lonergan et al., 2026) by 0.79 eV. Our DFT code gives the same barrier within 0.01, and the cause is unchecked. Scandium was left out of these rules after that was seen. The other nine missed by 0.07 on average, where their measured barriers average only 0.11 and none is over 0.25, so they miss the bar too. Of four barriers for electrons, two came out at about half the measured value, and one at over twice it. Larger barriers are unchecked, and the gaps weren't scored.", "properties": {"barrier for electrons": {"bar": "missed, with only four measured junctions against the six needed, which were 0.18 eV off on barriers that average 0.33", "least_change_taken_as_resolved": "0.35 eV"}, "barrier for holes": {"bar": "missed, with an error in a change of 0.25 eV, or 0.09 without one junction with scandium, where predicting no change has 0.17 and the bar is half of that", "least_change_taken_as_resolved": "0.35 eV"}}, "failed": {"barrier for holes, counting one junction with scandium, which was then left out of the family": "an error in a change of 0.25 eV, against a bar of 0.09 and 0.17 for predicting no change"}}, "limits": "The atoms are at rest and the interfaces abrupt. Each layer is taken as coherent and uniform, whether or not it could be grown so. This method's gaps are mostly too small, by up to about 0.3 eV in cubic III–V compounds, 0.5 in cubic II–VI ones and 0.9 in ZnO, so it can close a narrow gap that is really open. On this polar face the layers' polarisation gives them fields. The barriers are the steps at the interfaces, without those. An alloy's small cell can split its top valence bands without any strain, which lifts its valence edge. The small cell also mixes the valleys, so the conduction edge can lie 0.3 eV above the cell's lowest level, and is then uncertain by about 0.1. The line-up is the mean over two cuts of the alloy's cell, of which the first is shown.", "definition": "A barrier is the step in energy that a carrier meets in passing from the first layer into the second, as the mean of the superlattice's two interfaces. For electrons it is the second layer's conduction edge less the first's, and for holes the first layer's valence edge less the second's.", "barriers_eV": {"HSE06": {"electrons": 1.274, "holes": 0.779}, "HSE06 with spin–orbit coupling": {"electrons": 1.274, "holes": 0.778}}, "alignment_as_calculated": "of type I, with both carriers in the first layer", "fields_along_0001_in_the_superlattices_layers_MV_per_cm": [-4.9, 5.4], "first_layer": {"material": "Al0.125Ga0.875N", "cell": "one special quasirandom structure of 32 atoms", "unstrained_a_by_Vegards_law_A": 3.172, "mean_strain_in_plane_percent": -2.21, "strain_along_growth_axis_percent": 1.15, "mean_tensile_stress_in_plane_GPa": -10.7, "mean_bond_lengths_A": {"Al–N": 1.874, "Ga–N": 1.925}, "band_gap_eV": {"HSE06": 3.584, "HSE06 with spin–orbit coupling": 3.584}, "HSE06_valleys_above_conduction_edge_eV": {"Γ": [0.0], "U": [1.81, 1.82, 1.81], "K": [2.38], "M": [3.08, 3.09, 3.08]}, "r2SCAN_splitting_of_top_two_valence_bands_by_strain_and_the_cells_low_symmetry_eV": 0.007, "structure_before_relaxing": {"cell_A": [[6.204, 0.0, 0.0], [-3.102, 5.373, 0.0], [0.0, 0.0, 10.449]], "symbols": ["Al", "N", "Ga", "N", "Ga", "N", "Ga", "N", "Ga", "N", "Al", "N", "Ga", "N", "Ga", "N", "Ga", "N", "Ga", "N", "Ga", "N", "Ga", "N", "Ga", "N", "Ga", "N", "Ga", "N", "Ga", "N"], "positions_A": [[-0.0, 1.791, 1.306], [-0.0, 1.791, 3.265], [1.551, 0.895, 3.918], [1.551, 0.895, 0.653], [-0.0, 1.791, 6.531], [-0.0, 1.791, 8.49], [1.551, 0.895, 9.143], [1.551, 0.895, 5.878], [-1.551, 4.477, 1.306], [-1.551, 4.477, 3.265], [-0.0, 3.582, 3.918], [-0.0, 3.582, 0.653], [-1.551, 4.477, 6.531], [-1.551, 4.477, 8.49], [-0.0, 3.582, 9.143], [-0.0, 3.582, 5.878], [3.102, 1.791, 1.306], [3.102, 1.791, 3.265], [4.653, 0.895, 3.918], [4.653, 0.895, 0.653], [3.102, 1.791, 6.531], [3.102, 1.791, 8.49], [4.653, 0.895, 9.143], [4.653, 0.895, 5.878], [1.551, 4.477, 1.306], [1.551, 4.477, 3.265], [3.102, 3.582, 3.918], [3.102, 3.582, 0.653], [1.551, 4.477, 6.531], [1.551, 4.477, 8.49], [3.102, 3.582, 9.143], [3.102, 3.582, 5.878]]}, "structure_after_relaxing": {"cell_A": [[6.204, 0.0, 0.0], [-3.102, 5.373, 0.0], [0.0, 0.0, 10.429]], "symbols": ["Al", "N", "Ga", "N", "Ga", "N", "Ga", "N", "Ga", "N", "Al", "N", "Ga", "N", "Ga", "N", "Ga", "N", "Ga", "N", "Ga", "N", "Ga", "N", "Ga", "N", "Ga", "N", "Ga", "N", "Ga", "N"], "positions_A": [[-0.0, 1.793, 1.318], [-0.0, 1.831, 3.21], [1.543, 0.899, 3.911], [1.514, 0.913, 0.668], [0.0, 1.799, 6.52], [-0.0, 1.794, 8.457], [1.546, 0.895, 9.147], [1.549, 0.897, 5.851], [-1.548, 4.477, 1.325], [-1.518, 4.459, 3.269], [-0.0, 3.574, 3.9], [0.0, 3.542, 0.662], [-1.541, 4.474, 6.517], [-1.545, 4.478, 8.462], [-0.0, 3.579, 9.149], [0.0, 3.578, 5.79], [3.102, 1.79, 1.312], [3.102, 1.792, 3.247], [4.66, 0.899, 3.911], [4.69, 0.913, 0.668], [3.102, 1.788, 6.53], [3.102, 1.787, 8.473], [4.658, 0.895, 9.147], [4.655, 0.897, 5.851], [1.548, 4.477, 1.325], [1.518, 4.459, 3.269], [3.102, 3.584, 3.923], [3.102, 3.585, 0.644], [1.541, 4.474, 6.517], [1.545, 4.478, 8.462], [3.102, 3.584, 9.133], [3.102, 3.581, 5.861]]}}, "second_layer": {"material": "AlN", "cell": "four atoms", "unstrained_a_by_Vegards_law_A": 3.102, "mean_strain_in_plane_percent": 0.0, "strain_along_growth_axis_percent": 0.0, "mean_tensile_stress_in_plane_GPa": 0.0, "mean_bond_lengths_A": {"Al–N": 1.888}, "band_gap_eV": {"HSE06": 5.637, "HSE06 with spin–orbit coupling": 5.636}, "HSE06_valleys_above_conduction_edge_eV": {"Γ": [-0.0], "U": [0.67, 0.67, 0.67], "K": [0.71], "M": [1.55, 1.55, 1.55]}, "r2SCAN_splitting_of_top_two_valence_bands_eV": 0.223, "structure_before_relaxing": {"cell_A": [[3.102, 0.0, 0.0], [-1.551, 2.686, 0.0], [0.0, 0.0, 4.97]], "symbols": ["Al", "N", "Al", "N"], "positions_A": [[-0.0, 1.791, 1.242], [-0.0, 1.791, 3.106], [1.551, 0.895, 3.728], [1.551, 0.895, 0.621]]}, "structure_after_relaxing": {"cell_A": [[3.102, 0.0, 0.0], [-1.551, 2.686, 0.0], [0.0, 0.0, 4.97]], "symbols": ["Al", "N", "Al", "N"], "positions_A": [[0.0, 1.791, 1.226], [-0.0, 1.791, 3.123], [1.551, 0.895, 3.711], [1.551, 0.895, 0.638]]}}, "superlattice_before_relaxing": {"cell_A": [[6.204, 0.0, 0.0], [-3.102, 5.373, 0.0], [0.0, 0.0, 30.553]], "symbols": ["Al", "N", "Ga", "N", "Ga", "N", "Ga", "N", "Ga", "N", "Al", "N", "Ga", "N", "Ga", "N", "Ga", "N", "Ga", "N", "Ga", "N", "Ga", "N", "Ga", "N", "Ga", "N", "Ga", "N", "Ga", "N", "Al", "N", "Ga", "N", "Ga", "N", "Al", "N", "Ga", "N", "Ga", "N", "Ga", "N", "Ga", "N", "Al", "N", "Al", "N", "Al", "N", "Al", "N", "Al", "N", "Al", "N", "Al", "N", "Al", "N", "Al", "N", "Al", "N", "Al", "N", "Al", "N", "Al", "N", "Al", "N", "Al", "N", "Al", "N", "Al", "N", "Al", "N", "Al", "N", "Al", "N", "Al", "N", "Al", "N", "Al", "N", "Al", "N"], "positions_A": [[-0.0, 1.793, 1.318], [0.0, 1.831, 3.21], [1.543, 0.899, 3.911], [1.514, 0.913, 0.668], [0.0, 1.799, 6.52], [-0.0, 1.794, 8.457], [1.546, 0.895, 9.147], [1.549, 0.897, 5.851], [-1.548, 4.477, 1.325], [-1.518, 4.459, 3.269], [-0.0, 3.574, 3.9], [0.0, 3.542, 0.662], [-1.541, 4.474, 6.517], [-1.545, 4.478, 8.462], [-0.0, 3.579, 9.149], [0.0, 3.578, 5.79], [3.102, 1.79, 1.312], [3.102, 1.792, 3.247], [4.66, 0.899, 3.911], [4.69, 0.913, 0.668], [3.102, 1.788, 6.53], [3.102, 1.787, 8.473], [4.658, 0.895, 9.147], [4.655, 0.897, 5.851], [1.548, 4.477, 1.325], [1.518, 4.459, 3.269], [3.102, 3.584, 3.923], [3.102, 3.585, 0.644], [1.541, 4.474, 6.517], [1.545, 4.478, 8.462], [3.102, 3.584, 9.133], [3.102, 3.581, 5.861], [-0.0, 1.793, 11.746], [0.0, 1.831, 13.639], [1.543, 0.899, 14.339], [1.514, 0.913, 11.096], [-1.548, 4.477, 11.753], [-1.518, 4.459, 13.698], [-0.0, 3.574, 14.329], [0.0, 3.542, 11.091], [3.102, 1.79, 11.741], [3.102, 1.792, 13.676], [4.66, 0.899, 14.339], [4.69, 0.913, 11.096], [1.548, 4.477, 11.753], [1.518, 4.459, 13.698], [3.102, 3.584, 14.351], [3.102, 3.585, 11.072], [-0.0, 1.791, 16.869], [-0.0, 1.791, 18.766], [1.551, 0.895, 19.354], [1.551, 0.895, 16.281], [-0.0, 1.791, 21.839], [-0.0, 1.791, 23.736], [1.551, 0.895, 24.324], [1.551, 0.895, 21.251], [-0.0, 1.791, 26.809], [-0.0, 1.791, 28.706], [1.551, 0.895, 29.294], [1.551, 0.895, 26.221], [-1.551, 4.477, 16.869], [-1.551, 4.477, 18.766], [-0.0, 3.582, 19.354], [-0.0, 3.582, 16.281], [-1.551, 4.477, 21.839], [-1.551, 4.477, 23.736], [-0.0, 3.582, 24.324], [-0.0, 3.582, 21.251], [-1.551, 4.477, 26.809], [-1.551, 4.477, 28.706], [-0.0, 3.582, 29.294], [-0.0, 3.582, 26.221], [3.102, 1.791, 16.869], [3.102, 1.791, 18.766], [4.653, 0.895, 19.354], [4.653, 0.895, 16.281], [3.102, 1.791, 21.839], [3.102, 1.791, 23.736], [4.653, 0.895, 24.324], [4.653, 0.895, 21.251], [3.102, 1.791, 26.809], [3.102, 1.791, 28.706], [4.653, 0.895, 29.294], [4.653, 0.895, 26.221], [1.551, 4.477, 16.869], [1.551, 4.477, 18.766], [3.102, 3.582, 19.354], [3.102, 3.582, 16.281], [1.551, 4.477, 21.839], [1.551, 4.477, 23.736], [3.102, 3.582, 24.324], [3.102, 3.582, 21.251], [1.551, 4.477, 26.809], [1.551, 4.477, 28.706], [3.102, 3.582, 29.294], [3.102, 3.582, 26.221]]}, "superlattice_after_relaxing": {"cell_A": [[6.204, 0.0, 0.0], [-3.102, 5.373, 0.0], [0.0, 0.0, 30.553]], "symbols": ["Al", "N", "Ga", "N", "Ga", "N", "Ga", "N", "Ga", "N", "Al", "N", "Ga", "N", "Ga", "N", "Ga", "N", "Ga", "N", "Ga", "N", "Ga", "N", "Ga", "N", "Ga", "N", "Ga", "N", "Ga", "N", "Al", "N", "Ga", "N", "Ga", "N", "Al", "N", "Ga", "N", "Ga", "N", "Ga", "N", "Ga", "N", "Al", "N", "Al", "N", "Al", "N", "Al", "N", "Al", "N", "Al", "N", "Al", "N", "Al", "N", "Al", "N", "Al", "N", "Al", "N", "Al", "N", "Al", "N", "Al", "N", "Al", "N", "Al", "N", "Al", "N", "Al", "N", "Al", "N", "Al", "N", "Al", "N", "Al", "N", "Al", "N", "Al", "N"], "positions_A": [[-0.0, 1.794, 1.304], [-0.0, 1.832, 3.206], [1.543, 0.899, 3.897], [1.515, 0.914, 0.656], [-0.0, 1.799, 6.507], [-0.0, 1.794, 8.455], [1.546, 0.896, 9.135], [1.549, 0.897, 5.848], [-1.548, 4.476, 1.313], [-1.518, 4.458, 3.268], [-0.0, 3.574, 3.887], [-0.0, 3.542, 0.647], [-1.541, 4.474, 6.504], [-1.546, 4.478, 8.46], [-0.0, 3.579, 9.137], [-0.0, 3.578, 5.786], [3.102, 1.79, 1.303], [3.102, 1.792, 3.246], [4.661, 0.899, 3.897], [4.689, 0.914, 0.656], [3.102, 1.788, 6.518], [3.102, 1.787, 8.471], [4.658, 0.896, 9.135], [4.655, 0.897, 5.848], [1.548, 4.476, 1.313], [1.518, 4.458, 3.268], [3.102, 3.584, 3.911], [3.102, 3.585, 0.634], [1.541, 4.474, 6.504], [1.546, 4.478, 8.46], [3.102, 3.585, 9.122], [3.102, 3.581, 5.86], [-0.0, 1.794, 11.736], [0.0, 1.833, 13.639], [1.543, 0.9, 14.331], [1.514, 0.914, 11.096], [-1.547, 4.477, 11.742], [-1.516, 4.459, 13.699], [0.0, 3.575, 14.326], [-0.0, 3.542, 11.09], [3.102, 1.79, 11.729], [3.102, 1.792, 13.674], [4.661, 0.9, 14.331], [4.69, 0.914, 11.096], [1.547, 4.477, 11.742], [1.517, 4.459, 13.699], [3.102, 3.584, 14.341], [3.102, 3.586, 11.072], [0.0, 1.798, 16.872], [0.0, 1.794, 18.761], [1.551, 0.894, 19.36], [1.549, 0.897, 16.29], [0.0, 1.79, 21.851], [0.0, 1.79, 23.74], [1.551, 0.895, 24.339], [1.55, 0.895, 21.25], [-0.0, 1.79, 26.824], [-0.0, 1.79, 28.709], [1.547, 0.896, 29.319], [1.552, 0.895, 26.227], [-1.544, 4.474, 16.865], [-1.547, 4.476, 18.757], [0.0, 3.582, 19.366], [0.0, 3.578, 16.231], [-1.552, 4.477, 21.852], [-1.552, 4.477, 23.74], [0.0, 3.582, 24.339], [0.0, 3.582, 21.253], [-1.55, 4.478, 26.829], [-1.549, 4.479, 28.717], [-0.0, 3.578, 29.314], [0.0, 3.582, 26.227], [3.102, 1.79, 16.878], [3.102, 1.79, 18.764], [4.653, 0.894, 19.36], [4.655, 0.897, 16.29], [3.102, 1.791, 21.848], [3.102, 1.791, 23.738], [4.653, 0.895, 24.339], [4.654, 0.895, 21.25], [3.102, 1.789, 26.831], [3.102, 1.788, 28.721], [4.657, 0.896, 29.319], [4.652, 0.895, 26.227], [1.544, 4.474, 16.865], [1.547, 4.476, 18.757], [3.102, 3.583, 19.358], [3.102, 3.581, 16.296], [1.552, 4.477, 21.852], [1.552, 4.477, 23.74], [3.102, 3.581, 24.342], [3.102, 3.583, 21.248], [1.55, 4.478, 26.829], [1.549, 4.479, 28.717], [3.102, 3.583, 29.307], [3.102, 3.581, 26.231]]}, "run_times": ["r²SCAN+rVV10 relaxation of a strained layer in VASP, 2 runs (4 to 32 atoms): 98 to 1,243 s each on 16 vCPUs (AMD EPYC, Intel Xeon).", "r²SCAN and HSE06 levels of a strained layer in VASP, 2 runs (4 to 32 atoms): 66 to 3,158 s each on 16 vCPUs (AMD EPYC).", "r²SCAN levels of a strained layer, without and with spin–orbit coupling, in VASP, 2 runs (4 to 32 atoms): 37 to 1,049 s each on 16 vCPUs (AMD EPYC, Intel Xeon).", "r²SCAN relaxation of the superlattice in VASP, 2 runs (96 atoms): 1,143 to 1,173 s each on 60 vCPUs (AMD EPYC)."]}